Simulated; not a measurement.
{"formula": "Mn4ZnGa3", "space_group": "Pmmm", "property": "magnetic ground state among collinear orders", "method": {"name": "r²SCAN", "program": "dft", "known_error": "On metals of V to Ni other than oxides and halides in our tests, it told rightly whether a magnet has a net moment or is an antiferromagnet in 82 of 96, made strong magnets' net moments 14% too large on average, and gave moments to 13 of 22 that have no magnetic order. Its competing phases and elements may have used any of our builds. Put on one zero, their energies agreed within 0.13 meV per atom in nine of ten, but about one magnetic run in fifty ended in another state."}, "notes": ["The moments are spins alone, and a site's is that within a sphere whose radius is about 0.4 of its atom's shortest bond.", "A label such as Mn1 counts that element's sites, in the structure's order.", "Plain r²SCAN's moments in the antiferromagnetic metals that we tested were about right where the measured ones are large, but 1 to 2 μB too high where those are about 2 μB or less. Plain r²SCAN also gives moments, small or large, to many metals that have no magnetic order.", "r²SCAN's large moments on Mn made several metals' volumes over 5% too large in our tests."], "caution": "Some of these results are doubtful; see the notes after them.", "structure": {"cell": {"a": 3.633, "b": 3.945, "c": 7.906}, "sites": [["Mn", "1a", 0, 0, 0], ["Mn", "1c", 0, 0, 0.5], ["Mn", "2r", 0, 0.5, 0.2528], ["Zn", "1f", 0.5, 0.5, 0], ["Ga", "1h", 0.5, 0.5, 0.5], ["Ga", "2s", 0.5, 0, 0.2462]], "relaxed_in": "r²SCAN", "starting_structure": "a calculated one from the Alexandria database"}, "values": {"magnetic_order": "antiferromagnetic", "kind_of_order_is_decided_in_this_method": true, "net_moment_μB_per_formula_unit": 0.0, "site_moments_μB": {"Mn1": [3.58, -3.58], "Mn2": [3.46, -3.46], "Mn3": [3.51, -3.51]}, "list_of_orders": [{"order": "parallel spins", "energy_meV_per_magnetic_atom": 0}, {"order": "the ground state's order (spins opposed in none of the Mn2–Mn3 pairs at 2.69 Å, none of the Mn1–Mn3 pairs at 2.71 Å and all of the Mn1–Mn1 pairs at 3.73 Å)", "energy_meV_per_magnetic_atom": 3.8}, {"order": "spins opposed in half of the Mn2–Mn3 pairs at 2.69 Å, none of the Mn1–Mn3 pairs at 2.71 Å and none of the Mn1–Mn1 pairs at 3.73 Å", "energy_meV_per_magnetic_atom": 14.9}, {"order": "spins opposed in all of the Mn2–Mn3 pairs at 2.69 Å, none of the Mn1–Mn3 pairs at 2.71 Å and none of the Mn1–Mn1 pairs at 3.73 Å", "energy_meV_per_magnetic_atom": 32}]}, "ground_state": {"method": "r²SCAN", "program": "dft", "energy_above_hull_meV_per_atom": 16}, "notes_on_the_results": {"notes": ["By their coarse meshes of k-points, the list's energies can be several meV off.", "The crystal's relaxation moved far from the starting structure.", "Spins are parallel out to 2.81 Å, and opposed in all of the Mn1–Mn1 pairs at 3.63 Å and in all of the Mn2–Mn2 pairs at 3.63 Å. The spins form alternating (100) layers, 3.6 Å apart.", "This is the lowest state found from 29 collinear starts. The list's distances and energies, per Mn, are from rougher runs with fewer k-points, on the structure relaxed from parallel spins. With the two compared states relaxed and with the full k-points, this state lies 27 meV per Mn below parallel spins. The list leaves out further states, from +33 up.", "This order ends lower than in the list, after a relaxation that strains the crystal by up to 3.4%."]}}